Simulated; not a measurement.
{"formula": "Ca3Zn3Te2O12", "space_group": "Ia-3d", "property": "point defect", "of": {"defect": "Tm on Ca's site"}, "method": {"name": "r²SCAN supercell at one k-point, searched from several starting structures in PBEsol, corrected for its size, and set against HSE06's band edges, with the 4f electrons of Tm held in the core, as many as Tm³⁺ has", "program": "VASP 6.6.1, with our DFT code for the band edges and the permittivity, and pydefect 0.10.1 for the correction", "known_error": "This sort of defect wasn't checked systematically, but donors' levels deeper than 0.1 eV were 0.4 eV from measured ones on average, and anion vacancies' 0.6 eV; any level at which the 4f shell of Tm gains or loses an electron is missing, and so is any charge that needs one; formation energies were 0.5 eV off for Schottky and Frenkel pairs, nearly all in halides, and a like calculation of neutral oxygen vacancies was 0.8 eV off."}, "notes": ["Charges from +1 to −1 were calculated, in a supercell of 80 atoms whose images lie 10.9 Å apart. There, at one mean-value k-point, away from Γ, VASP relaxed twelve defect structures with PBEsol, and then, with r²SCAN, the best at each charge that the defect held. A relaxation stops, often at its first step in the second functional, once it is predicted to gain under 4 meV more in the first or 8 meV in the second, and that gain is counted. One that runs out of steps may have up to 50 meV left. The size correction (after Kumagai and Oba) uses a static permittivity of 10.1.", "The competing phases have Tm only as trivalent, so a real phase with another valence could raise the defect's least cost.", "This Tm has its usual valence at a charge of +1, so at −1 the last electrons may be trapped on the host's atoms beside it. Only the nearest neighbours are listed, so longer bonds may be left out. HSE06 often makes so wide a gap too narrow, by a few tenths of an eV or, in the widest, by over 2 eV, so levels may lie further from one edge or both than is given, and one just inside the true gap may be missed. The edges' error also passes into the formation energies of charged states, and of those with a shallow or localised carrier.", "The remaining notes are on the crystal's structure and ground state.", "The gap in r²SCAN is typically 20 to 30% too narrow, by our tests."], "caution": "Some of these results are doubtful; see the notes after them.", "values": {"host_band_gap_eV": 4.23, "stable_charges": null, "transition_levels": [{"charges": "+1/0", "above_valence_band_eV": null, "below_conduction_band_eV": null}], "formation_energy_with_fermi_level_at_valence_band_top_eV": {"+1": -2.67, "0": null}, "formation_energy_with_fermi_level_in_mid_gap_eV": -0.55, "growth_for_these_energies": {"favours_the_defect": "most", "chemical_potentials_from_elements_at_0_K_eV": {"Tm": -7.77, "Ca": -5.69}, "in_equilibrium_with": ["solid ZnO from the Materials Project", "solid Tm₂Te₄O₁₁ from the Materials Project", "solid Tm₆TeO₁₂ (structure by analogy)", "solid Tm₂TeO₆ from the Materials Project"]}}, "structure": {"cell": {"a": 12.575}, "sites": [["Ca", "24c", 0.125, 0, 0.25], ["Zn", "24d", 0.375, 0, 0.25], ["Te", "16a", 0, 0, 0], ["O", "96h", 0.0268, 0.0499, 0.6429]], "relaxed_in": "r²SCAN", "starting_structure": "a measured one from the Crystallography Open Database"}, "ground_state": {"method": "r²SCAN", "program": "our DFT code", "energy_above_hull_meV_per_atom": 0, "magnetic_order": "none"}, "notes_on_the_results": {"notes": ["Aligned by the mean electrostatic potential, HSE06's valence-band top lies 0.88 eV below r²SCAN's, and its conduction-band bottom 0.35 eV above r²SCAN's, whose gap is 3.00 eV with the supercell's settings. These values leave out spin–orbit coupling, which hardly changes the ground state's gap. Unless it is said below, a deep level stays put while those edges move, so its depth changes by that edge's shift.", "The level (+1/0) isn't settled: at a charge of 0, the search for a trapped electron found only one that has at most a quarter of its orbital on any one atom, and whose depth this method can't give. Such a carrier can still be a small polaron that one atom shares with its neighbours. By r²SCAN or r²SCAN+rVV10, with the self-interaction taken out, most that we examined had over two thirds of their orbital on seven atoms.", "At a charge of +1, it has 8 O at 2.32 to 2.47 Å, where Ca had 8 O at 2.42 to 2.55 Å. At a charge of −1, it has 8 O at 2.18 to 2.57 Å, where Ca had 8 O at 2.42 to 2.55 Å.", "The 4f electrons of Tm are held in the core, so any band edge, level or trapping that they would bring is left out. At a charge of −1 the extra electrons spread widely from each of the search's usual starting structures that settled in PBEsol, whose conduction band lies too low. So four distorted starting structures were relaxed again at a k-point where that band lies 0.77 eV higher. The lowest structure that kept those electrons localised was relaxed in r²SCAN at the usual k-point, and kept them there too.", "These further numbers aren't settled. At a charge of 0 the search for a trapped electron found one that is bound by 0.57 eV, but only 24% of it lies on its leading atom. The distortion that traps the electron costs 1.24 eV, so that its light would peak at 2.41 eV.", "At a charge of −1, but for the move of the conduction-band bottom to HSE06's, electrons are bound hardly more deeply than in the perfect crystal, if at all, and may lie on the host. So that charge isn't counted. Whether a charge more negative than 0 is stable isn't known, since that turns on an energy that this method can't give.", "These numbers aren't settled, and are only for information. The charges that came out stable are +1 and −1. With the Fermi level at the valence-band top, the formation energy came out at 1.51 eV or less at a charge of 0 and 5.33 eV at −1. A bound isn't a run's energy, but that of the next charge with a weakly bound carrier added. Counted from the valence-band top, the runs put the level (+1/−1) at 4.00 eV.", "O₂ is taken as no richer than at 1000 K and 1 bar, and all else is at 0 K. With the Fermi level less than 2.67 eV above the valence-band top its energy is below zero, so it would form until it had pushed the Fermi level back."]}, "run_times": {"this_property": ["Our DFT code, r²SCAN single point (80 atoms, 3×3×3 k-mesh): 11 s on 16 vCPUs (AMD EPYC).", "Our DFT code, HSE06 single point (80 atoms, 2×2×2 k-mesh): 2.8 min on 32 vCPUs (AMD EPYC).", "Our DFT code, r²SCAN single point with band energies (80 atoms, 3×3×3 k-mesh, bands at 4 k-points): 17 s on 16 vCPUs (AMD EPYC).", "Our DFT code, r²SCAN DFPT Γ-point phonons, permittivity and Born charges with their ground state (80 atoms, 3×3×3 k-mesh, further k-points of its own for the field's response): 24 min on 16 vCPUs (Intel Xeon).", "pydefect, finite-size charge corrections, 15 runs: 2 to 3 s each on 4 vCPUs, summing to 34 s.", "Its runs, timed or not, include those on the perfect crystal, and any on an element, but not those behind its hull of competing phases."]}}